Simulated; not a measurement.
{"formula": "Cs2PuO2Br4", "space_group": "P2_1/c", "property": "electric field gradients and quadrupole couplings", "method": {"name": "r²SCAN+U (U = 1 eV on Pu)", "program": "dft", "known_error": "In our tests on 74 crystals, none a known magnet or with a U, 83 quadrupole couplings lay typically 10% from the measured ones, but small ones can be far off, and in four salts with nearly degenerate d orbitals Fe's Mössbauer splittings were mostly 1.6 to 3 times too large."}, "notes": ["The gradients are for atoms at rest. Vzz is the tensor's principal value of largest size. A coupling is the size of eQVzz/h, for the isotope's tabulated quadrupole moment Q (Stone, IAEA, INDC(NDS)-0833, 2021). A site's number counts its element's sites in the structure's order.", "Spin–orbit coupling is left out, which can move the gradients at and beside Pu. In our tests it moved some heavy elements' by next to nothing, and Bi's in Bi₂Se₃ by over half.", "The gradients are those of the magnetic state, whose order, uneven filling of the orbitals or slight distortion can give a site a gradient or an asymmetry that the structure's symmetry forbids. Where it makes a site's atoms differ, the largest is given. An NQR line leaves out the hyperfine field of that order, which would split it.", "The remaining notes are on the crystal's structure and ground state.", "r²SCAN+U can choose the wrong magnetic order, or give one to a crystal that really has none."], "caution": "The crystal's structure or ground state is in some doubt; see the notes after the results.", "values": {"sites": {"Cs": {"Vzz_1e21_V_per_m2": 1.83, "asymmetry": 0.72, "isotope": "133Cs", "quadrupole_coupling_size_MHz": 0.151, "highest_NQR_line_MHz": 0.031}, "Pu": {"Vzz_1e21_V_per_m2": null}, "O": {"Vzz_1e21_V_per_m2": 2.83, "asymmetry": 0.15, "isotope": "17O", "quadrupole_coupling_size_MHz": 1.75, "highest_NQR_line_MHz": 0.524}, "Br1": {"Vzz_1e21_V_per_m2": 13.2, "asymmetry": 0.47, "Vzz_axis": "towards a neighbouring Pu", "isotope": "79Br", "quadrupole_coupling_size_MHz": 98.8, "highest_NQR_line_MHz": 51.2}, "Br2": {"Vzz_1e21_V_per_m2": 14.5, "asymmetry": 0.69, "Vzz_axis": "towards a neighbouring Pu", "isotope": "79Br", "quadrupole_coupling_size_MHz": 108, "highest_NQR_line_MHz": 58.2}}}, "structure": {"cell": {"a": 6.39, "b": 9.922, "c": 10.108, "beta": 105.02}, "sites": [["Cs", "4e", 0.3163, 0.1171, 0.6583], ["Pu", "2a", 0, 0, 0], ["O", "4e", 0.2023, 0.0985, 0.9622], ["Br", "4e", 0.1638, 0.0603, 0.2815], ["Br", "4e", 0.2587, 0.7348, 0.5287]], "relaxed_in": "r²SCAN+U (U = 1 eV on Pu)", "starting_structure": "a guess, made by putting other elements into another crystal's structure, and relaxing or resizing it with learned potentials"}, "ground_state": {"method": "r²SCAN+U", "program": "dft", "energy_above_hull_meV_per_atom": 91, "magnetic_order": "ferromagnetic", "kind_of_order_is_decided_in_this_method": false}, "notes_on_the_results": {"notes": ["In 10²¹ V/m², Vzz comes out as +114 (asymmetry 0.03) at Pu. That isn't given as a value, since the f shell may be partly filled, and this calculation can't be relied on for which of its orbitals are filled.", "By Löwdin's projections, Br1's p orbital along the axis of Vzz holds 1.69 electrons, and the two across it 1.81 each on average; Br2's p orbital along the axis of Vzz holds 1.69 electrons, and the two across it 1.83 each on average. These counts move charge from anions to cations, so they compare only between sites with like neighbours, and to about 0.03 electron. In our tests an imbalance of under 0.2 electron followed the gradient poorly.", "The remaining notes are on the crystal's structure and ground state.", "The ground state's moments on plutonium are the spins alone, without the orbital moments that spin–orbit coupling brings. The real moments on plutonium, and their order, may be quite different, or they may vanish.", "The magnetic order is undecided, since the lowest states are too close to rank with confidence.", "The electrons with a U may settle in several states, and this is the lowest that a search found in this cell."]}, "run_times": {"this_property": ["r²SCAN+U single point with electric field gradients (18 atoms, 72 k-points, spin-polarised): 94 s on 16 vCPUs (Intel Xeon).", "r²SCAN+U single point (18 atoms, 72 k-points, spin-polarised): 93 s on 16 vCPUs (Intel Xeon).", "Together these used 50 vCPU-minutes."]}}